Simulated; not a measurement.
{"material": "amorphous Al₂SiO₅", "defect": "holes trapped by the film itself, singly and as a closed-shell pair", "method": "These results are calculated by density functional theory, in the hybrid HSE06 unless a key names another functional. The film is modelled by 6 periodic cells, with no surface, which were chosen from 8 for a low energy, a wide gap and few dangling bonds. First the learned potential PET-MAD-S 1.6 quenched them from the melt at about 70 K/ps, with springs to keep hot anions from pairing. r²SCAN then aged each by keeping whichever of over 100 local disturbances lowered it, and r²SCAN+rVV10 relaxed it to zero stress. Plain r²SCAN then relaxed its atoms once more. Each site is one cell, with the deepest trap that was found in it at each charge. A pair can lie elsewhere than a single carrier, or switch several bonds, so U needn't be one trap's. Our plane-wave PAW DFT code relaxed each charge at fixed volume and spin, first in r²SCAN (500 eV) from distorted starts and from the neighbouring charges' structures, and then in HSE06 (450 eV) from the best of those, at the k-point (¼, ¼, ¼), with Γ too for the band edges. Spin–orbit coupling and zero-point motion are left out. Charged cells have Kumagai and Oba's correction, and vertical levels that of Gake et al., both in our own code, with the film's dielectric constants from perturbation theory in r²SCAN, at Γ in one to three of its cells.", "known_error": "In our tests, mostly on vacancies, H and main-group guests in oxides and nitrides, a site's thermodynamic level in HSE06 moved by 0.05 eV in VASP at the same structures (root mean square), by 0.2 in a cell four times as large, and by 0.2 with 60% more starts, which moved a mean of six sites by 0.1. Most hardly moved, and a few by 1 eV or more. Those starts moved HSE06's vertical levels by 0.4 eV, and formation energies in both HSE06 and r²SCAN by 0.2, apart from two sites in Si₃N₄. Where we compared them, HSE06's gaps of such cells lay from about 1.5 eV under measured ones (SiO₂ and AlN) to about 1 over (Nb₂O₅), so whether a level near an edge is in a real film's gap isn't settled.", "check_against_measurements": "In HSE06, eleven vertical levels in amorphous oxides were 0.9 eV from measured absorption, photoemission and detrapping energies (root mean square), which misses our bar of 0.6, though an absorption also has the attraction that these leave out. The error in a change was 1.2 eV, against 2.1 for predicting none. HSE06's thermodynamic levels in two silicate glasses failed against redox potentials in melts: under 80% of pairs were in order, and changes were worse than predicting none. A melt compensates each charge and these cells don't, and the errors follow the defect's charge, by about 1 eV for each unit.", "warnings": ["Some of these results are doubtful; see the notes after them."], "definitions": "A level is the Fermi level at which two relaxed charges are equal in energy, whatever barrier lies between them. A vertical level keeps the atoms of its first charge, and has no attraction between electron and hole. Each method's edges are its own highest filled and lowest empty levels of the same cell with nothing added. They can be tail states, and they and the film's own traps can lie on the miscoordinated atoms that a fast quench leaves. U is the level at which a charge gains an electron less that at which it loses one. A carrier counts as spread if under about half of it lies in a sphere of 15 atoms' volume. So small a cell can't hold a shallow, hydrogen-like state. A state with no unpaired electron is spin-restricted. Each method has its own state of each charge, which is the lowest that it found, except that one with a spread carrier has to be 0.7 eV lower to count. Charges that weren't tried can be lower, as the film itself can trap further carriers. A bond is any contact within 0.45 Å of the covalent radii's sum that no third atom bridges at over 80°. An atom's spin or share is that in its Voronoi cell.", "charges_tried": ["+2", "+1", "0"], "site": "6 of 6", "the_host_cells_atoms_by_number_of_bonds_in_r2scan": {"Al": {"4": 16, "5": 12}, "O": {"2": 30, "3": 40}, "Si": {"4": 14}}, "structure_before_relaxing_made_from_the_r2scan_host": {"lattice_angstrom": [[10.756, -0.027, -0.294], [-0.025, 11.6, -0.233], [-0.302, -0.238, 11.063]], "positions_angstrom": {"Al1": [3.7, 5.44, 9.63], "Al2": [6.23, 11.25, 5.33], "Al3": [1.6, 9.46, 2.93], "Al4": [10.2, 5.68, 7.86], "Al5": [1.47, 8.46, 7.43], "Al6": [0.37, 2.88, 9.09], "Al7": [8.28, 5.24, 5.98], "Al8": [6.31, 8.05, 1.37], "Al9": [2.16, 4.86, 0.36], "Al10": [10.16, 1.67, 4.22], "Al11": [3.55, 9.55, 9.63], "Al12": [0.6, 6.33, 2.18], "Al13": [4.52, 2.44, 5.74], "Al14": [3.62, 1.54, 2.77], "Al15": [4.08, 5.71, 5.46], "Al16": [8.96, 6.62, -0.29], "Al17": [0.92, 7.25, 9.82], "Al18": [1.61, 6.89, 4.69], "Al19": [8.89, 1.44, 1.36], "Al20": [6.4, 11.24, 2.11], "Al21": [2.3, 0.08, 4.79], "Al22": [10.54, 3.34, 0.12], "Al23": [7.59, 9.15, 4.2], "Al24": [10.59, 11.25, 8.12], "Al25": [3.98, 10.25, 1.8], "Al26": [8.38, 6.52, 2.61], "Al27": [1.57, 1.5, 6.78], "Al28": [7.94, 3.71, 8.82], "O29": [10.15, 5.16, 5.93], "O30": [2.06, 5.95, 10.19], "O31": [6.15, 1.55, 5.4], "O32": [7.86, 4.78, 10.47], "O33": [4.34, 1.95, 10.14], "O34": [0.55, 1.34, 8.21], "O35": [8.7, 1.38, 5.02], "O36": [0.85, 1.13, 5.23], "O37": [7.33, 5.46, 1.78], "O38": [0.73, 4.38, 8.18], "O39": [0.91, 10.24, 4.43], "O40": [10.05, 0.82, 2.66], "O41": [5.68, 9.67, 1.6], "O42": [4.01, 2.84, 1.74], "O43": [4.5, 1.97, 7.45], "O44": [2.85, 10.75, 3.15], "O45": [10.93, 9.98, 6.81], "O46": [7.53, 3.79, 5.47], "O47": [6.48, 8.93, 5.52], "O48": [2.91, 9.05, 6.61], "O49": [7.57, 0.45, 1.4], "O50": [0.72, 5.58, 3.87], "O51": [8.55, 4.98, 7.77], "O52": [9.98, 6.33, 9.64], "O53": [4.97, 8.73, 10.13], "O54": [4.62, 10.82, 5.7], "O55": [7.49, 8.03, 2.77], "O56": [8.89, 5.62, 3.96], "O57": [4.78, 0.3, 2.25], "O58": [3.07, 10.34, 0.15], "O59": [0.81, 10.67, 1.45], "O60": [1.17, 3.09, 10.63], "O61": [0.91, 8.56, 0.13], "O62": [3.37, 6.75, 4.04], "O63": [2.13, 3.08, 6.52], "O64": [3.39, 4.72, 8.12], "O65": [10.51, 1.47, 0.44], "O66": [7.72, 6.84, 6.01], "O67": [2.46, 0.01, 6.62], "O68": [9.64, 6.78, 1.37], "O69": [3.65, 4.31, 11.01], "O70": [7.4, 7.72, -0.21], "O71": [4.5, 4.09, 5.25], "O72": [9.25, 9.3, 4.67], "O73": [5.19, 6.23, 9.57], "O74": [7.98, 2.1, 7.43], "O75": [9.51, 3.05, 9.51], "O76": [3.52, 1.48, 4.55], "O77": [1.89, 1.41, 2.39], "O78": [8.84, 3.21, 1.08], "O79": [2.42, 6.11, 1.73], "O80": [3.88, 10.71, 8.41], "O81": [5.09, 6.79, 6.32], "O82": [6.61, 7.99, 8.13], "O83": [2.16, 8.56, 9.12], "O84": [0.73, 8.02, 5.75], "O85": [0.52, 7.11, 8.06], "O86": [2.28, 5.75, 6.07], "O87": [10.27, 3.33, 3.86], "O88": [9.01, 0.02, 8.82], "O89": [6.41, 0.77, 9.01], "O90": [6.9, 10.75, 3.74], "O91": [5.02, 6.96, 1.79], "O92": [0.49, 4.81, 1.18], "O93": [7.39, 11.21, 6.59], "O94": [6.25, 3.36, 8.94], "O95": [0.96, 7.85, 3.17], "O96": [6.31, 3.35, 0.64], "O97": [0.62, 10.74, 9.84], "O98": [3.12, 8.65, 2.15], "Si99": [3.58, 10.49, 6.85], "Si100": [-0.05, 9.46, 5.51], "Si101": [6.43, 7.64, 6.51], "Si102": [3.56, 7.09, 2.4], "Si103": [1.43, 10.06, -0.04], "Si104": [7.59, 4.28, 0.76], "Si105": [5.33, 2.02, 8.82], "Si106": [2.13, 4.52, 7.2], "Si107": [0.58, 0.71, 1.92], "Si108": [10.25, 4.82, 4.34], "Si109": [7.6, 2.24, 5.79], "Si110": [7.7, 0.53, 8.07], "Si111": [5.96, 7.61, 9.55], "Si112": [4.73, 3.16, 0.37]}}, "gap_in_hse06_ev": 5.57, "gap_in_r2scan_ev": 4.43, "levels": [{"charges": "+2/+1", "above_valence_edge_in_hse06_ev": 0.33, "below_conduction_edge_in_hse06_ev": 5.24, "above_valence_edge_in_r2scan_ev": -0.95}, {"charges": "+1/0", "above_valence_edge_in_hse06_ev": 0.26, "below_conduction_edge_in_hse06_ev": 5.31, "above_valence_edge_in_r2scan_ev": -0.34}, {"charges": "+2/0", "above_valence_edge_in_hse06_ev": 0.29, "below_conduction_edge_in_hse06_ev": 5.27, "above_valence_edge_in_r2scan_ev": -0.64}], "vertical_levels": [{"from_charge": "+1", "to_charge": "0", "above_valence_edge_in_hse06_ev": 1.98, "below_conduction_edge_in_hse06_ev": 3.58}], "u_by_charge_in_hse06_ev": {"+1": -0.07}, "states_in_hse06": [{"charge": "+2", "unpaired_electrons": 0, "carriers": "bound", "lowest_of_the_charges_tried_at_fermi_levels": "below 0.29 eV", "correction_included_in_hse06_ev": 1.03, "new_bonds_between_anions": ["O74–O94 at 1.45 Å"], "trapped_pairs": [{"what": "two holes, in a new bond", "mainly_on": [{"atom": "O74", "bonds": "O at 1.45, Si at 1.78, Si at 1.80 Å"}, {"atom": "O94", "bonds": "O at 1.45, Al at 1.77 Å"}]}], "other_minima": [{"uncorrected_energy_over_this_in_hse06_ev": 1.93, "unpaired_electrons": 0}], "unpaired_electrons_tried_in_either_method": [0], "starts": {"HSE06": 2, "r²SCAN": 16}, "largest_force_ev_per_angstrom": 0.026, "relaxed_positions_of_atoms_that_moved_over_0.15_angstrom": {"Al2": [6.28, 11.01, 5.34], "Al4": [10.3, 5.74, 7.75], "Al5": [1.41, 8.62, 7.58], "Al11": [3.48, 9.64, 9.51], "Al17": [0.82, 7.23, 9.93], "Al28": [8.22, 4.04, 8.92], "O33": [4.17, 1.78, 10.21], "O35": [8.72, 1.41, 5.19], "O43": [4.42, 1.76, 7.48], "O48": [3.09, 9.23, 7.39], "O51": [8.62, 5.17, 7.7], "O53": [4.98, 8.91, 9.83], "O54": [4.67, 10.78, 5.85], "O61": [0.81, 8.53, 0.25], "O66": [7.61, 6.84, 5.81], "O72": [9.32, 9.14, 4.75], "O74": [7.68, 2.05, 7.51], "O75": [9.63, 3.16, 9.48], "O80": [3.86, 11.21, 8.53], "O83": [1.88, 8.79, 9.4], "O84": [1.05, 8.2, 5.8], "O89": [6.27, 0.55, 9.12], "O94": [6.93, 2.99, 8.32], "O96": [6.31, 3.37, 0.27], "Si99": [3.57, 10.69, 6.94], "Si103": [1.46, 9.97, -0.15], "Si105": [4.76, 1.1, 8.88], "Si110": [7.57, 0.41, 8.19]}}, {"charge": "+1", "unpaired_electrons": 1, "carriers": "bound", "correction_included_in_hse06_ev": 0.29, "atoms_with_most_spin": [{"atom": "O71", "spin": 0.91, "bonds": "Al at 1.85, Al at 1.92 Å"}], "other_minima": [{"uncorrected_energy_over_this_in_hse06_ev": 0.09, "unpaired_electrons": 1}, {"uncorrected_energy_over_this_in_hse06_ev": 0.15, "unpaired_electrons": 1}, {"uncorrected_energy_over_this_in_hse06_ev": 0.26, "unpaired_electrons": 1}], "unpaired_electrons_tried_in_either_method": [1], "starts": {"HSE06": 6, "r²SCAN": 9}, "largest_force_ev_per_angstrom": 0.03, "relaxed_positions_of_atoms_that_moved_over_0.15_angstrom": {"Al13": [4.51, 2.22, 5.82], "O46": [7.34, 3.84, 5.55]}}, {"charge": "0", "unpaired_electrons": 0, "lowest_of_the_charges_tried_at_fermi_levels": "above 0.29 eV", "unpaired_electrons_tried_in_either_method": [0], "starts": {"HSE06": 2, "r²SCAN": 3}, "largest_force_ev_per_angstrom": 0.015}], "notes_on_the_results": {"warnings": ["HSE06 often shares a hole between two O in silica, as at five of our six sites of Al there, where spin resonance finds it on one."]}}